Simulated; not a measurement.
{"formula": "Ti6CuGa", "space_group": "P4/mmm", "property": "orbital make-up of the electronic states", "method": {"name": "r²SCAN, with Löwdin's projections of the states", "program": "our DFT code", "known_error": "In our tests on 61 crystals, our DFT code and VASP agreed within 0.05 eV on a centre and 1 point on a share nine times in ten, but another choice of orbitals often changes a share by 10 to 60% of itself, and typically moves a centre by 0.1 eV, or by 0.3 for an early metal's d and 0.7 for a metal's p."}, "notes": ["Our DFT code projects the states on free atoms' orbitals, made orthogonal by Löwdin's method, and our own script averages over energy, so counts and shares are approximate.", "A shell's centre is the mean energy of the middle 80% of its filled states, over all its element's atoms, and its marks are the means around their 10% and 90% points. Its count includes its share of the bonds, so a formally empty shell has one too.", "Energies are from the Fermi level, and states are counted down to −12 eV, or −17 for Ti 3d, Ga 4s and Ga 4p. A shell may have gaps between its marks, so its centre is a mean and needn't be a level. Weight in a distant band can pull a mark far out, and the centre too.", "Densities of states are of both spins, and are converged to about 5%, except beside narrow peaks and in dips. Those at the Fermi level are averaged over about 0.1 eV, so beside a steep edge they take in its tail.", "The rest of the states lies in shells that aren't named, such as most elements' outer s, or in no orbital, as between the atoms. Most metals' empty p shells aren't projected on, so their neighbours' counts and shares take in part of that weight.", "The remaining notes are on the crystal's structure and ground state.", "r²SCAN can give a metal moments that are too large, or that the real one lacks, and can choose the wrong order."], "caution": "The crystal's structure or ground state is in some doubt; see the notes after the results.", "structure": {"cell": {"a": 3.992, "c": 7.977}, "sites": [["Ti", "1a", 0, 0, 0], ["Ti", "1b", 0, 0, 0.5], ["Ti", "4i", 0, 0.5, 0.2471], ["Cu", "1c", 0.5, 0.5, 0], ["Ga", "1d", 0.5, 0.5, 0.5]], "relaxed_in": "r²SCAN", "starting_structure": "a calculated one from the Alexandria database"}, "values": {"filled_shells": {"Ti 3d": {"electrons_per_atom": 3.0, "centre_eV": -1.23, "lower_mark_eV": -3.3, "upper_mark_eV": -0.2}, "Cu 3d": {"electrons_per_atom": 9.6, "centre_eV": -3.22, "lower_mark_eV": -3.6, "upper_mark_eV": -2.3}, "Ga 4s": {"electrons_per_atom": 1.2, "centre_eV": -6.93, "lower_mark_eV": -8.0, "upper_mark_eV": -4.1}, "Ga 4p": {"electrons_per_atom": 2.8, "centre_eV": -2.49, "lower_mark_eV": -4.3, "upper_mark_eV": -1.0}}, "states_at_the_fermi_level_per_eV_per_atom": 0.89, "mean_states_per_eV_per_atom_in_ranges_from_the_fermi_level": {"−1.5 to 0 eV": 1.2, "−0.3 to 0 eV": 1.12, "0 to 0.3 eV": 0.8, "0 to 1.5 eV": 1.01}, "shares_at_the_fermi_level_percent": {"Ti 3d": 86, "Cu 3d": 2, "Ga 4p": 1, "the rest": 10}, "states_at_the_fermi_level_per_eV_per_atom_of_its_element": {"Ti 3d": 1.02, "Cu 3d": 0.17, "Ga 4s": 0.007, "Ga 4p": 0.091}}, "ground_state": {"method": "r²SCAN", "program": "our DFT code", "energy_above_hull_meV_per_atom": 53, "magnetic_order": "antiferromagnetic"}, "notes_on_the_results": {"notes": ["Within 1.5 eV of the Fermi level the density of states, per eV and atom and averaged over about 0.1 eV, is highest (1.62) at +0.80 eV. It stays above half of that from +0.38 to +1.28 eV. Within 1.5 eV of the Fermi level it is lowest (0.37) at the upper end of that range.", "The remaining notes are on the crystal's structure and ground state.", "In its magnetic order, a distortion strains the crystal by up to 0.4%, which is averaged out in the structure that is given."]}, "run_times": {"this_property": ["Our DFT code, r²SCAN single point with density of states (16 atoms, 225 k-points, 1,296-point k-mesh for the density of states, spin-polarised): 74 s on 16 vCPUs (AMD EPYC)."]}}